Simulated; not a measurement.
{"formula": "Na6PuO6", "space_group": "R-3", "property": "magnetic ground state among collinear orders", "method": {"name": "r²SCAN", "program": "dft", "known_error": "On compounds of Ce, Yb and the actinides in our tests, it told rightly whether a magnet has a net moment or is an antiferromagnet in 29 of 41, and gave moments to 30 of 43 that have no magnetic order."}, "notes": ["The moments are spins alone, and a site's is that within a sphere whose radius is about 0.4 of its atom's shortest bond.", "The values with spin–orbit coupling rest on a further run, with no atom moved and the spins started along c. All the others leave it out. A small change in an actinide's spin doesn't show that the coupling matters little.", "A partly filled 5f shell has several states in r²SCAN, and a calculation can end in one that is up to 0.1 eV per atom above the lowest, with another gap and another ranking of the magnetic orders.", "The moments on plutonium are the spins alone, without the orbital moment, which opposes the spin and is usually as large or larger. The real moments on plutonium, and their order, may be quite different, or they may vanish.", "r²SCAN puts the filled 5f levels of plutonium too high and the empty ones too low, so the real gap may be much wider than r²SCAN's, as it was by 1.5 to 2 eV in our tests of three dioxides."], "caution": "Some of these results are doubtful; see the notes after them.", "values": {"magnetic_order": "ferromagnetic", "kind_of_order_is_decided_in_this_method": false, "net_moment_μB_per_formula_unit": 2.0, "magnetisation_T": 0.13, "site_moments_μB": {"Pu": 2.1, "O": -0.07}, "with_spin_orbit": {"sizes_of_spin_moments_μB": {"Pu": 0.0}, "net_spin_moment_μB_per_formula_unit": 0.0}, "without_it_on_the_same_k_points": {"sizes_of_spin_moments_μB": {"Pu": 2.1}, "net_spin_moment_μB_per_formula_unit": 2.0}, "list_of_orders": [{"order": "spins opposed in half of the Pu–Pu pairs at 5.80 Å", "energy_meV_per_magnetic_atom": -0.1}, {"order": "parallel spins", "energy_meV_per_magnetic_atom": 0}, {"order": "spins opposed in 1/3 of the Pu–Pu pairs at 5.80 Å", "energy_meV_per_magnetic_atom": 0.1}, {"order": "spins opposed in 2/3 of the Pu–Pu pairs at 5.80 Å", "energy_meV_per_magnetic_atom": 0.2}, {"order": "spins opposed in all of the Pu–Pu pairs at 5.80 Å", "energy_meV_per_magnetic_atom": 0.4}]}, "structure": {"cell": {"a": 9.026, "c": 7.622}, "sites": [["Na", "18f", 0.0441, 0.2611, 0.6696], ["Pu", "3a", 0, 0, 0], ["O", "18f", 0.0474, 0.2068, 0.1608]], "relaxed_in": "r²SCAN", "starting_structure": "a guess, made by putting other elements into another crystal's structure, and relaxing or resizing it with learned potentials"}, "ground_state": {"method": "r²SCAN", "program": "dft", "energy_above_hull_meV_per_atom": 7}, "notes_on_the_results": {"notes": ["By their coarse meshes of k-points, the list's energies can be several meV off.", "The lowest orders that were compared lie within 1 meV per magnetic atom of each other, so in this method the crystal would order only below about 10 K, if at all, unless other pairs of spins couple more strongly.", "The magnetic order is undecided, since the lowest states are too close to rank with confidence. One of them has opposed spins and no net moment, and the values are for another.", "No state is clearly lower than this one, of those found from six collinear starts. The list's distances and energies, per Pu, are from rougher runs with fewer k-points, on the structure relaxed from parallel spins. With the full k-points, and relaxed only where that promised a gain, the best other state lies 0.1 meV per Pu lower. That is so slight that parallel spins are shown by convention. The gap depends on the order: in r²SCAN and on the same k-points, another state, with opposed spins and no net moment, has a gap that is 0.06 eV wider. The list leaves out the state without moments, which lies at +389.", "In a run with spin–orbit coupling, the spin density nearly cancels within each atom and over the cell, but it doesn't vanish. The magnetic orders were compared without the coupling, which can change which is lowest.", "A run with spin–orbit coupling can settle in several states, so it was started both afresh and from the saved density of a run without the coupling. A further start, from very small moments on Pu, ended 90 meV per Pu atom below the lower of those, which had a gap of 0.64 eV. So that further start gives the values with the coupling. In the state that is given, Pu's spin density nearly cancels within the atom, so its moment may exist only without the coupling. These starts can't rule out a still lower state. Each run that read the density was on the DFT code, and its time includes a repeat of the run that saved it."]}}